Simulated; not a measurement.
{"material": "MgAu on AlAs(001)", "family": "metallic compounds on III–V and II–VI semiconductors", "design": {"semiconductor": "AlAs", "face": "(001)", "contact": "MgAu"}, "name": "MgAu on AlAs(001)", "semiconductor": "AlAs", "semiconductor_face": "(001)", "contact": "MgAu", "contact_structure": "relaxed from COD 1510230", "contact_space_group": "Pm-3m", "spin": "none, so any magnetic order is left out", "terminating_element": null, "segregated_element": null, "method": "Periodic cells of alternating semiconductor and contact, each with two interfaces and its own orientation of the contact, which takes the strain. The learned potential PET-MAD chose each cell's endings and arrangement. Our DFT code then relaxed all but the semiconductor's middle in r²SCAN (PAW, 480 eV). A barrier joins r²SCAN's Fermi level to the bulk's HSE06 band edges through the electrostatic potential in that middle, with spin–orbit coupling in the valence edge. It and the interface energy are means of the cell's two interfaces. The interface energy is against the bulk semiconductor and the strained contact, whose strain energy is the learned potential's, at the chemical potentials given, which are in the middle of any range that is left free, and against the pure element for any added atoms. That with no reservoir has each cell at the potentials that favour it least, of those that the two crystals allow. A relaxation has settled once its forces are under 0.12 eV/Å and the next step promises under 0.03 eV, or once they are under 0.35 eV/Å and two steps have gained under 0.03 eV.", "check_against_measurements": {"summary": "This method failed its comparison with measurements on such contacts. Against 47 published barriers of cleanly laid contacts on III–V crystals, nearly all pure metals and two on an antimony-covered face, it was 0.30 eV off (root mean square), and 0.19 eV too low on average. The difference between two contacts on one crystal was 0.22 eV off, which is worse than the 0.17 eV of predicting none, though the difference between two semiconductors under one metal did beat that. These compounds, the ordered alloys and interface energies are unchecked. So these values are this method's, and aren't known to be a real contact's.", "properties": {}}, "notes": ["arsenic's chemical potential is against its layers as r²SCAN relaxed them, which lie much further apart than in grey arsenic", "every interface is clean and at 0 K; the search lets the outer 3 to 4 Å of each crystal mix, which for a reactive metal can take up most or all of the contact, as that may be only 11 Å thick", "the search is short and can miss the lowest arrangement, and the barriers have no image lowering or band bending", "the k-mesh is shifted to leave out the zone's centre, so states at a band's very edge aren't sampled; a negative barrier means that the Fermi level lies in the band, and its size is rough", "VASP supplied the band edges' small steps from the k-mesh to the true extrema, and the spin–orbit shift"], "caution": "Some of these results are doubtful; see the notes after them.", "electron_barrier_eV": 1.11, "hole_barrier_eV": 0.88, "hse06_band_gap_eV": 1.99, "interface_energy_J_per_m2": 0.84, "interface_energy_with_no_reservoir_J_per_m2": 1.46, "values_are": "means over the cells", "cells_without_a_result": 0, "barrier_standard_error_eV": 0.07, "barrier_standard_error_is": "from the 0.14 eV by which such a contact's cells usually scatter", "chemical_potentials_against_the_elements_eV": {"Al": -0.63, "As": -0.63, "Mg": -0.61, "Au": -0.61}, "cells": [{"contact_face": "(100)", "contact_strains_percent": [-3.0, -3.0], "area_angstrom2": 80.6, "formula": "Al40As45Au32Mg38", "electron_barrier_eV": 1.26, "hole_barrier_eV": 0.73, "interface_energy_J_per_m2": 0.75, "k_mesh": [4, 4, 1], "largest_force_eV_per_angstrom": 0.032, "relaxation_settled": true, "thickest_mixed_layer_angstrom": 0.0, "contact_atoms": 70, "contact_atoms_over_3.6_angstrom_from_the_semiconductors": 52, "structure_from_the_learned_potential": {"lattice_angstrom": [[4.014, 8.028, 0.0], [-8.028, 4.014, 0.0], [-0.987, 4.008, 40.045]], "species": ["Au", "Au", "Au", "Au", "Au", "Au", "Au", "Au", "Mg", "Mg", "Mg", "Mg", "Mg", "Mg", "Mg", "As", "As", "As", "As", "As", "Al", "Al", "Al", "Al", "Al", "As", "As", "As", "As", "As", "Al", "Al", "Al", "Al", "Al", "As", "As", "As", "As", "As", "Al", "Al", "Al", "Al", "Al", "As", "As", "As", "As", "As", "Al", "Al", "Al", "Al", "Al", "As", "As", "As", "As", "As", "Al", "Al", "Al", "Al", "Al", "As", "As", "As", "As", "As", "Al", "Al", "Al", "Al", "Al", "As", "As", "As", "As", "As", "Al", "Al", "Al", "Al", "Al", "As", "As", "As", "As", "As", "Al", "Al", "Al", "Al", "Al", "As", "As", "As", "As", "As", "Mg", "Mg", "Mg", "Mg", "Mg", "Mg", "Mg", "Au", "Au", "Au", "Au", "Au", "Au", "Au", "Au", "Mg", "Mg", "Mg", "Mg", "Mg", "Mg", "Mg", "Mg", "Au", "Au", "Au", "Au", "Au", "Au", "Au", "Au", "Mg", "Mg", "Mg", "Mg", "Mg", "Mg", "Mg", "Mg", "Au", "Au", "Au", "Au", "Au", "Au", "Au", "Au", "Mg", "Mg", "Mg", "Mg", "Mg", "Mg", "Mg", "Mg"], "cartesian_positions_angstrom": [[-4.571, 4.356, -15.024], [-3.469, 11.697, -15.028], [-2.418, 8.359, -14.937], [-5.611, 7.696, -14.934], [0.641, 9.516, -14.82], [-1.644, 5.448, -14.811], [1.642, 6.588, -14.82], [-0.665, 2.526, -14.814], [-1.854, 10.438, -13.254], [-6.184, 5.614, -13.255], [-0.426, 7.628, -13.132], [0.421, 4.408, -13.132], [-2.948, 3.861, -12.861], [2.946, 8.166, -12.857], [-4.018, 8.026, -12.793], [0.035, 9.864, -11.478], [-0.043, 2.17, -11.482], [-4.034, 5.858, -11.43], [-3.994, 10.189, -11.424], [0.002, 6.019, -11.231], [-6.038, 5.996, -9.977], [-1.991, 10.056, -9.973], [-2.01, 2.004, -9.963], [-2.049, 6.005, -9.932], [2.049, 6.033, -9.929], [-6.001, 8.011, -8.545], [-2.029, 8.041, -8.544], [-6.022, 4.013, -8.524], [-2.03, 3.997, -8.518], [2.03, 8.042, -8.516], [0.007, 4.012, -7.121], [-0.01, 8.031, -7.121], [-4.015, 8.028, -7.096], [-4.026, 4.01, -7.087], [-8.017, 4.018, -7.086], [-0.006, 10.026, -5.678], [-4.012, 6.02, -5.675], [-4.016, 10.034, -5.675], [0.005, 2.015, -5.678], [-0.0, 6.021, -5.694], [2.007, 6.021, -4.257], [-2.007, 2.007, -4.257], [-2.007, 6.021, -4.257], [-2.007, 10.034, -4.257], [-6.021, 6.021, -4.257], [2.007, 8.028, -2.838], [-2.007, 4.014, -2.838], [-2.007, 8.028, -2.838], [-6.021, 4.014, -2.838], [2.007, 4.014, -2.838], [-4.014, 8.028, -1.419], [4.014, 8.028, -1.419], [0.0, 4.014, -1.419], [0.0, 8.028, -1.419], [-4.014, 4.014, -1.419], [-4.014, 10.034, 0.0], [0.0, 2.007, 0.0], [0.0, 6.021, 0.0], [-4.014, 2.007, 0.0], [-4.014, 6.021, 0.0], [-2.007, 6.021, 1.419], [-2.007, 10.034, 1.419], [-6.021, 6.021, 1.419], [2.007, 6.021, 1.419], [-2.007, 2.007, 1.419], [-2.007, 8.028, 2.838], [-6.021, 4.014, 2.838], [2.007, 4.014, 2.838], [2.007, 8.028, 2.838], [-2.007, 4.014, 2.838], [0.0, 4.014, 4.257], [0.0, 8.028, 4.257], [-4.014, 4.014, 4.257], [-4.014, 8.028, 4.257], [0.0, 0.0, 4.257], [0.0, 6.017, 5.674], [-4.005, 2.001, 5.677], [-4.022, 6.026, 5.677], [-4.013, 10.036, 5.674], [0.0, 2.006, 5.694], [-2.002, 10.023, 7.085], [-2.01, 6.03, 7.085], [2.007, 6.019, 7.094], [-2.01, 1.998, 7.12], [-6.018, 6.027, 7.12], [-2.021, 4.036, 8.515], [-6.004, 3.989, 8.516], [-2.005, 8.026, 8.521], [-6.004, 8.047, 8.541], [1.992, 8.005, 8.541], [-4.001, 11.998, 9.925], [-0.012, 4.057, 9.927], [-4.012, 4.018, 9.961], [-3.989, 8.009, 9.969], [-0.022, 8.044, 9.972], [-0.002, 2.006, 11.223], [-3.861, 10.012, 11.42], [-0.157, 6.039, 11.423], [-4.174, 5.986, 11.479], [-3.85, 2.046, 11.477], [2.005, 6.025, 12.798], [-5.884, 3.061, 12.851], [-2.149, 4.961, 12.865], [-6.41, 6.434, 13.116], [-1.609, 1.59, 13.123], [-3.608, 7.878, 13.255], [-0.406, 8.184, 13.249], [-4.527, 5.376, 14.824], [-3.488, 2.667, 14.814], [-0.556, 3.65, 14.806], [-7.452, 4.381, 14.807], [-5.692, 8.423, 14.926], [1.674, 7.631, 14.928], [-1.654, 6.576, 15.03], [-2.339, 9.484, 15.027], [0.468, 5.59, 16.563], [-6.561, 6.423, 16.54], [-3.625, 7.483, 16.598], [-2.517, 4.517, 16.636], [-1.443, 1.604, 16.524], [-4.476, 10.465, 16.544], [-5.483, 3.511, 16.637], [-0.379, 8.575, 16.604], [1.608, 7.571, 18.22], [-5.6, 8.496, 18.228], [-2.498, 9.488, 18.268], [-1.526, 6.576, 18.284], [-0.47, 3.529, 18.304], [-7.531, 4.477, 18.295], [-4.544, 5.494, 18.389], [-3.431, 2.519, 18.382], [0.528, 5.576, 20.0], [-6.546, 6.502, 20.041], [-3.558, 7.555, 20.006], [-2.451, 4.527, 20.025], [-1.439, 1.49, 20.068], [-4.541, 10.506, 20.026], [-5.532, 3.456, 20.014], [-0.46, 8.537, 19.996], [1.492, 7.593, 21.822], [-5.57, 8.51, 21.773], [-2.518, 9.519, 21.739], [-1.507, 6.58, 21.658], [-0.444, 3.555, 21.77], [-7.481, 4.411, 21.814], [-4.503, 5.468, 21.651], [-3.474, 2.498, 21.73], [0.465, 5.636, 23.456], [-6.475, 6.4, 23.444], [-3.506, 7.494, 23.408], [-2.504, 4.541, 23.407], [-1.426, 1.543, 23.478], [-4.564, 10.484, 23.489], [-5.414, 3.453, 23.51], [-0.577, 8.576, 23.514]]}, "structure_relaxed_in_r2scan": {"lattice_angstrom": [[4.014, 8.028, 0.0], [-8.028, 4.014, 0.0], [-0.997, 4.014, 40.0]], "species": ["Au", "Au", "Au", "Au", "Au", "Au", "Au", "Au", "Mg", "Mg", "Mg", "Mg", "Mg", "Mg", "Mg", "As", "As", "As", "As", "As", "Al", "Al", "Al", "Al", "Al", "As", "As", "As", "As", "As", "Al", "Al", "Al", "Al", "Al", "As", "As", "As", "As", "As", "Al", "Al", "Al", "Al", "Al", "As", "As", "As", "As", "As", "Al", "Al", "Al", "Al", "Al", "As", "As", "As", "As", "As", "Al", "Al", "Al", "Al", "Al", "As", "As", "As", "As", "As", "Al", "Al", "Al", "Al", "Al", "As", "As", "As", "As", "As", "Al", "Al", "Al", "Al", "Al", "As", "As", "As", "As", "As", "Al", "Al", "Al", "Al", "Al", "As", "As", "As", "As", "As", "Mg", "Mg", "Mg", "Mg", "Mg", "Mg", "Mg", "Au", "Au", "Au", "Au", "Au", "Au", "Au", "Au", "Mg", "Mg", "Mg", "Mg", "Mg", "Mg", "Mg", "Mg", "Au", "Au", "Au", "Au", "Au", "Au", "Au", "Au", "Mg", "Mg", "Mg", "Mg", "Mg", "Mg", "Mg", "Mg", "Au", "Au", "Au", "Au", "Au", "Au", "Au", "Au", "Mg", "Mg", "Mg", "Mg", "Mg", "Mg", "Mg", "Mg"], "cartesian_positions_angstrom": [[-4.572, 4.342, -15.013], [-3.467, 11.702, -15.028], [-2.381, 8.373, -14.923], [-5.658, 7.688, -14.905], [0.622, 9.527, -14.864], [-1.641, 5.432, -14.798], [1.624, 6.597, -14.808], [-0.631, 2.51, -14.855], [-1.9, 10.435, -13.216], [-6.118, 5.624, -13.208], [-0.424, 7.662, -13.093], [0.418, 4.369, -13.084], [-3.007, 3.952, -12.806], [2.992, 8.103, -12.822], [-4.016, 8.025, -12.803], [0.038, 9.889, -11.497], [-0.037, 2.148, -11.492], [-4.046, 5.902, -11.372], [-3.978, 10.161, -11.39], [0.0, 6.019, -11.238], [-6.053, 5.998, -9.952], [-1.975, 10.059, -9.959], [-2.006, 2.006, -9.979], [-2.035, 6.017, -9.924], [2.038, 6.029, -9.93], [-6.009, 8.016, -8.536], [-2.019, 8.045, -8.536], [-6.021, 4.013, -8.513], [-2.029, 3.995, -8.524], [2.029, 8.047, -8.524], [0.002, 4.012, -7.118], [-0.002, 8.031, -7.119], [-4.014, 8.028, -7.1], [-4.018, 4.012, -7.089], [-8.023, 4.016, -7.088], [-0.003, 10.027, -5.678], [-4.01, 6.022, -5.676], [-4.018, 10.033, -5.675], [0.004, 2.015, -5.679], [-0.0, 6.022, -5.692], [2.007, 6.021, -4.257], [-2.007, 2.007, -4.257], [-2.007, 6.021, -4.257], [-2.007, 10.034, -4.257], [-6.021, 6.021, -4.257], [2.007, 8.028, -2.838], [-2.007, 4.014, -2.838], [-2.007, 8.028, -2.838], [-6.021, 4.014, -2.838], [2.007, 4.014, -2.838], [-4.014, 8.028, -1.419], [4.014, 8.028, -1.419], [0.0, 4.014, -1.419], [0.0, 8.028, -1.419], [-4.014, 4.014, -1.419], [-4.014, 10.034, 0.0], [0.0, 2.007, 0.0], [0.0, 6.021, 0.0], [-4.014, 2.007, 0.0], [-4.014, 6.021, 0.0], [-2.007, 6.021, 1.419], [-2.007, 10.034, 1.419], [-6.021, 6.021, 1.419], [2.007, 6.021, 1.419], [-2.007, 2.007, 1.419], [-2.007, 8.028, 2.838], [-6.021, 4.014, 2.838], [2.007, 4.014, 2.838], [2.007, 8.028, 2.838], [-2.007, 4.014, 2.838], [0.0, 4.014, 4.257], [0.0, 8.028, 4.257], [-4.014, 4.014, 4.257], [-4.014, 8.028, 4.257], [0.0, 0.0, 4.257], [0.002, 6.016, 5.677], [-4.005, 2.003, 5.679], [-4.02, 6.024, 5.679], [-4.014, 10.039, 5.677], [0.0, 2.006, 5.694], [-2.003, 10.031, 7.09], [-2.008, 6.022, 7.09], [2.008, 6.02, 7.103], [-2.01, 2.004, 7.122], [-6.016, 6.021, 7.12], [-2.025, 4.034, 8.529], [-5.998, 3.992, 8.529], [-2.004, 8.027, 8.512], [-6.004, 8.038, 8.538], [1.993, 8.014, 8.542], [-4.004, 12.014, 9.931], [-0.004, 4.039, 9.93], [-4.011, 4.016, 9.989], [-3.985, 7.994, 9.955], [-0.026, 8.057, 9.961], [0.002, 2.006, 11.249], [-3.888, 9.997, 11.381], [-0.126, 6.047, 11.387], [-4.149, 5.992, 11.5], [-3.872, 2.04, 11.499], [2.01, 6.023, 12.791], [-5.952, 3.014, 12.822], [-2.081, 5.016, 12.843], [-6.364, 6.433, 13.093], [-1.651, 1.58, 13.093], [-3.611, 7.935, 13.226], [-0.393, 8.125, 13.219], [-4.52, 5.401, 14.894], [-3.488, 2.655, 14.865], [-0.569, 3.619, 14.82], [-7.422, 4.396, 14.814], [-5.685, 8.416, 14.922], [1.676, 7.64, 14.917], [-1.66, 6.588, 15.044], [-2.318, 9.48, 15.035], [0.471, 5.593, 16.535], [-6.568, 6.441, 16.544], [-3.633, 7.498, 16.598], [-2.508, 4.522, 16.629], [-1.437, 1.582, 16.53], [-4.471, 10.463, 16.519], [-5.49, 3.506, 16.637], [-0.36, 8.565, 16.606], [1.619, 7.546, 18.187], [-5.609, 8.507, 18.206], [-2.474, 9.48, 18.244], [-1.528, 6.577, 18.248], [-0.485, 3.519, 18.291], [-7.528, 4.495, 18.28], [-4.552, 5.495, 18.355], [-3.432, 2.536, 18.366], [0.527, 5.575, 19.989], [-6.541, 6.509, 20.036], [-3.563, 7.554, 19.988], [-2.452, 4.534, 20.012], [-1.447, 1.484, 20.059], [-4.544, 10.511, 20.012], [-5.539, 3.462, 20.006], [-0.457, 8.533, 19.982], [1.474, 7.611, 21.834], [-5.564, 8.515, 21.786], [-2.54, 9.519, 21.733], [-1.52, 6.583, 21.661], [-0.443, 3.562, 21.768], [-7.495, 4.411, 21.808], [-4.49, 5.465, 21.659], [-3.486, 2.504, 21.728], [0.475, 5.644, 23.427], [-6.491, 6.398, 23.407], [-3.512, 7.506, 23.388], [-2.508, 4.527, 23.389], [-1.427, 1.536, 23.487], [-4.585, 10.504, 23.497], [-5.43, 3.449, 23.478], [-0.584, 8.593, 23.485]]}}, {"contact_face": "(111)", "contact_strains_percent": [4.1, 0.2], "area_angstrom2": 96.7, "formula": "Al48As54Au30Mg35", "electron_barrier_eV": 1.09, "hole_barrier_eV": 0.9, "interface_energy_J_per_m2": 0.82, "k_mesh": [4, 2, 1], "largest_force_eV_per_angstrom": 0.032, "relaxation_settled": true, "thickest_mixed_layer_angstrom": 0.0, "contact_atoms": 65, "contact_atoms_over_3.6_angstrom_from_the_semiconductors": 41, "structure_from_the_learned_potential": {"lattice_angstrom": [[-8.028, 0.0, 0.0], [-4.014, -12.041, 0.0], [2.871, -0.03, 37.015]], "species": ["Au", "Au", "Au", "Au", "Au", "Mg", "Mg", "Mg", "Mg", "Mg", "Au", "Au", "Au", "Au", "Au", "Mg", "Mg", "Mg", "Mg", "Mg", "As", "As", "As", "As", "As", "As", "Al", "Al", "Al", "Al", "Al", "Al", "As", "As", "As", "As", "As", "As", "Al", "Al", "Al", "Al", "Al", "Al", "As", "As", "As", "As", "As", "As", "Al", "Al", "Al", "Al", "Al", "Al", "As", "As", "As", "As", "As", "As", "Al", "Al", "Al", "Al", "Al", "Al", "As", "As", "As", "As", "As", "As", "Al", "Al", "Al", "Al", "Al", "Al", "As", "As", "As", "As", "As", "As", "Al", "Al", "Al", "Al", "Al", "Al", "As", "As", "As", "As", "As", "As", "Al", "Al", "Al", "Al", "Al", "Al", "As", "As", "As", "As", "As", "As", "Al", "Al", "Al", "Al", "Al", "Al", "As", "As", "As", "As", "As", "As", "Mg", "Mg", "Mg", "Mg", "Mg", "Au", "Au", "Au", "Au", "Au", "Mg", "Mg", "Mg", "Mg", "Mg", "Au", "Au", "Au", "Au", "Au", "Mg", "Mg", "Mg", "Mg", "Mg", "Au", "Au", "Au", "Au", "Au", "Mg", "Mg", "Mg", "Mg", "Mg", "Au", "Au", "Au", "Au", "Au", "Mg", "Mg", "Mg", "Mg", "Mg"], "cartesian_positions_angstrom": [[-4.692, -9.642, -15.758], [-8.708, -2.4, -15.765], [-4.589, 0.001, -15.65], [-4.684, -4.803, -15.616], [-8.695, -7.238, -15.615], [-1.982, -4.836, -15.006], [-5.996, -7.202, -15.001], [-6.032, -2.396, -14.954], [-10.04, -9.643, -14.951], [-1.918, 0.0, -14.93], [-7.267, -9.636, -14.199], [-3.258, -2.401, -14.205], [-7.232, 0.006, -14.101], [-7.259, -4.835, -14.08], [-3.242, -7.198, -14.079], [-4.704, -9.257, -13.032], [-8.732, -2.778, -13.036], [-4.545, -0.002, -12.87], [-4.592, -4.468, -12.822], [-8.607, -7.573, -12.818], [-8.038, -5.393, -11.525], [-4.023, -6.647, -11.522], [-8.005, -9.876, -11.476], [-3.988, -2.171, -11.476], [-7.997, -1.25, -11.132], [-3.986, -10.792, -11.127], [-6.06, -6.046, -10.114], [-2.043, -5.998, -10.111], [-5.928, -1.942, -9.911], [-9.943, -10.102, -9.909], [-2.075, -1.921, -9.893], [-6.094, -10.126, -9.89], [-5.998, -4.039, -8.608], [-10.012, -8.005, -8.606], [-2.026, -4.023, -8.596], [-6.04, -8.021, -8.597], [-5.922, -0.002, -8.409], [-2.102, -0.004, -8.388], [-8.023, -4.034, -7.164], [-4.01, -8.007, -7.164], [-4.016, -4.019, -7.132], [-8.03, -8.022, -7.132], [-4.008, -12.041, -7.094], [-8.034, -12.042, -6.929], [-8.027, -6.019, -5.701], [-8.026, -2.032, -5.702], [-4.013, -6.023, -5.701], [-4.016, -2.057, -5.643], [-8.029, -9.986, -5.644], [-4.012, -10.01, -5.703], [-6.021, -10.034, -4.257], [-6.021, -6.021, -4.257], [-10.034, -10.034, -4.257], [-2.007, -6.021, -4.257], [-2.007, -2.007, -4.257], [-6.021, -2.007, -4.257], [-6.021, -8.028, -2.838], [-6.021, -4.014, -2.838], [-10.034, -8.028, -2.838], [-2.007, -4.014, -2.838], [-2.007, 0.0, -2.838], [-6.021, 0.0, -2.838], [-4.014, -12.041, -1.419], [-4.014, -8.028, -1.419], [-8.028, -12.041, -1.419], [-8.028, -8.028, -1.419], [-8.028, -4.014, -1.419], [-4.014, -4.014, -1.419], [-4.014, -10.034, 0.0], [-4.014, -6.021, 0.0], [-8.028, -10.034, 0.0], [-8.028, -6.021, 0.0], [-8.028, -2.007, 0.0], [-4.014, -2.007, 0.0], [-6.021, -2.007, 1.419], [-10.034, -10.034, 1.419], [-2.007, -2.007, 1.419], [-6.021, -10.034, 1.419], [-6.021, -6.021, 1.419], [-2.007, -6.021, 1.419], [-10.034, -12.041, 2.838], [-10.034, -8.028, 2.838], [-6.021, -12.041, 2.838], [-6.021, -8.028, 2.838], [-6.021, -4.014, 2.838], [-2.007, -4.014, 2.838], [-4.014, -4.014, 4.257], [-8.028, -12.041, 4.257], [-8.028, -4.014, 4.257], [-4.014, -12.041, 4.257], [-4.014, -8.028, 4.257], [-8.028, -8.028, 4.257], [-4.012, -2.006, 5.68], [-8.026, -10.035, 5.68], [-8.031, -2.009, 5.679], [-4.017, -10.033, 5.679], [-4.013, -6.019, 5.683], [-8.027, -6.024, 5.683], [-6.021, -2.004, 7.092], [-10.035, -10.037, 7.093], [-6.021, -6.0, 7.107], [-10.034, -6.042, 7.107], [-6.022, -10.027, 7.108], [-2.008, -2.016, 7.109], [-1.985, -0.001, 8.519], [-6.005, -8.003, 8.522], [-10.05, -12.041, 8.526], [-1.994, -4.041, 8.523], [-6.025, -3.985, 8.543], [-10.04, -8.057, 8.545], [-4.026, -0.0, 9.907], [-8.017, -8.005, 9.941], [-4.005, -4.036, 9.943], [-8.027, -3.961, 9.982], [-12.02, -12.038, 9.991], [-4.012, -8.076, 9.987], [-7.89, -10.034, 11.344], [-3.878, -2.008, 11.343], [-8.079, -5.973, 11.413], [-4.087, -6.065, 11.418], [-8.257, -1.969, 11.484], [-4.245, -10.069, 11.49], [-2.058, -0.008, 12.421], [-6.093, -7.212, 12.651], [-2.077, -4.897, 12.662], [-10.042, -9.716, 12.695], [-6.029, -2.343, 12.688], [-3.365, -2.489, 13.87], [-7.382, -9.595, 13.878], [-7.33, -4.837, 13.862], [-3.314, -7.247, 13.87], [-7.273, -0.019, 13.91], [-4.681, -9.672, 14.436], [-8.696, -2.407, 14.428], [-4.69, -4.872, 14.636], [-8.704, -7.214, 14.653], [-4.668, -0.024, 14.726], [-1.968, -0.019, 15.23], [-6.014, -7.341, 15.42], [-2.004, -4.737, 15.425], [-10.055, -9.598, 15.47], [-6.046, -2.501, 15.458], [-7.28, -9.692, 16.535], [-3.268, -7.2, 16.516], [-7.283, -4.889, 16.512], [-3.271, -2.392, 16.529], [-7.284, -0.026, 16.536], [-8.542, -7.257, 17.472], [-4.531, -4.835, 17.462], [-8.56, -2.447, 17.307], [-4.533, -0.025, 17.525], [-4.542, -9.646, 17.312], [-1.838, -0.026, 18.344], [-9.909, -9.654, 18.358], [-5.863, -7.272, 18.38], [-1.853, -4.821, 18.379], [-5.898, -2.44, 18.351], [-7.22, -9.681, 19.285], [-3.15, -7.242, 19.244], [-7.164, -4.857, 19.24], [-3.21, -2.417, 19.281], [-7.161, -0.03, 19.29], [-8.541, -2.438, 20.122], [-4.465, -0.028, 20.26], [-4.524, -9.659, 20.127], [-8.502, -7.237, 20.23], [-4.489, -4.859, 20.226]]}, "structure_relaxed_in_r2scan": {"lattice_angstrom": [[-8.028, 0.0, 0.0], [-4.014, -12.041, 0.0], [2.848, -0.015, 36.997]], "species": ["Au", "Au", "Au", "Au", "Au", "Mg", "Mg", "Mg", "Mg", "Mg", "Au", "Au", "Au", "Au", "Au", "Mg", "Mg", "Mg", "Mg", "Mg", "As", "As", "As", "As", "As", "As", "Al", "Al", "Al", "Al", "Al", "Al", "As", "As", "As", "As", "As", "As", "Al", "Al", "Al", "Al", "Al", "Al", "As", "As", "As", "As", "As", "As", "Al", "Al", "Al", "Al", "Al", "Al", "As", "As", "As", "As", "As", "As", "Al", "Al", "Al", "Al", "Al", "Al", "As", "As", "As", "As", "As", "As", "Al", "Al", "Al", "Al", "Al", "Al", "As", "As", "As", "As", "As", "As", "Al", "Al", "Al", "Al", "Al", "Al", "As", "As", "As", "As", "As", "As", "Al", "Al", "Al", "Al", "Al", "Al", "As", "As", "As", "As", "As", "As", "Al", "Al", "Al", "Al", "Al", "Al", "As", "As", "As", "As", "As", "As", "Mg", "Mg", "Mg", "Mg", "Mg", "Au", "Au", "Au", "Au", "Au", "Mg", "Mg", "Mg", "Mg", "Mg", "Au", "Au", "Au", "Au", "Au", "Mg", "Mg", "Mg", "Mg", "Mg", "Au", "Au", "Au", "Au", "Au", "Mg", "Mg", "Mg", "Mg", "Mg", "Au", "Au", "Au", "Au", "Au", "Mg", "Mg", "Mg", "Mg", "Mg"], "cartesian_positions_angstrom": [[-4.682, -9.652, -15.781], [-8.703, -2.377, -15.775], [-4.576, -0.003, -15.665], [-4.689, -4.798, -15.635], [-8.689, -7.224, -15.586], [-1.981, -4.824, -15.014], [-5.995, -7.219, -14.993], [-6.035, -2.399, -14.944], [-10.027, -9.64, -14.953], [-1.896, 0.003, -14.898], [-7.262, -9.642, -14.17], [-3.255, -2.386, -14.178], [-7.197, 0.034, -14.064], [-7.259, -4.843, -14.067], [-3.242, -7.176, -14.064], [-4.701, -9.277, -13.057], [-8.713, -2.765, -13.058], [-4.57, 0.002, -12.878], [-4.622, -4.462, -12.83], [-8.601, -7.578, -12.818], [-8.033, -5.413, -11.496], [-4.016, -6.621, -11.506], [-8.017, -9.885, -11.452], [-3.996, -2.16, -11.463], [-8.008, -1.245, -11.119], [-4.002, -10.786, -11.109], [-6.055, -6.049, -10.116], [-2.037, -5.997, -10.115], [-5.934, -1.942, -9.91], [-9.95, -10.101, -9.903], [-2.087, -1.925, -9.889], [-6.109, -10.124, -9.882], [-6.001, -4.043, -8.607], [-10.018, -7.999, -8.603], [-2.023, -4.023, -8.591], [-6.039, -8.021, -8.591], [-5.924, -0.003, -8.41], [-2.103, -0.006, -8.384], [-8.023, -4.037, -7.164], [-4.011, -8.006, -7.163], [-4.017, -4.017, -7.137], [-8.033, -8.025, -7.136], [-4.008, -12.044, -7.096], [-8.035, -12.043, -6.931], [-8.027, -6.021, -5.7], [-8.025, -2.031, -5.703], [-4.014, -6.021, -5.7], [-4.016, -2.058, -5.64], [-8.029, -9.986, -5.642], [-4.012, -10.013, -5.704], [-6.021, -10.034, -4.257], [-6.021, -6.021, -4.257], [-10.034, -10.034, -4.257], [-2.007, -6.021, -4.257], [-2.007, -2.007, -4.257], [-6.021, -2.007, -4.257], [-6.021, -8.028, -2.838], [-6.021, -4.014, -2.838], [-10.034, -8.028, -2.838], [-2.007, -4.014, -2.838], [-2.007, 0.0, -2.838], [-6.021, 0.0, -2.838], [-4.014, -12.041, -1.419], [-4.014, -8.028, -1.419], [-8.028, -12.041, -1.419], [-8.028, -8.028, -1.419], [-8.028, -4.014, -1.419], [-4.014, -4.014, -1.419], [-4.014, -10.034, 0.0], [-4.014, -6.021, 0.0], [-8.028, -10.034, 0.0], [-8.028, -6.021, 0.0], [-8.028, -2.007, 0.0], [-4.014, -2.007, 0.0], [-6.021, -2.007, 1.419], [-10.034, -10.034, 1.419], [-2.007, -2.007, 1.419], [-6.021, -10.034, 1.419], [-6.021, -6.021, 1.419], [-2.007, -6.021, 1.419], [-10.034, -12.041, 2.838], [-10.034, -8.028, 2.838], [-6.021, -12.041, 2.838], [-6.021, -8.028, 2.838], [-6.021, -4.014, 2.838], [-2.007, -4.014, 2.838], [-4.014, -4.014, 4.257], [-8.028, -12.041, 4.257], [-8.028, -4.014, 4.257], [-4.014, -12.041, 4.257], [-4.014, -8.028, 4.257], [-8.028, -8.028, 4.257], [-4.012, -2.006, 5.679], [-8.026, -10.035, 5.68], [-8.032, -2.01, 5.683], [-4.018, -10.031, 5.682], [-4.016, -6.018, 5.682], [-8.03, -6.023, 5.683], [-6.018, -2.005, 7.101], [-10.034, -10.035, 7.101], [-6.022, -6.004, 7.111], [-10.038, -6.038, 7.11], [-6.025, -10.028, 7.115], [-2.012, -2.016, 7.114], [-1.988, -0.002, 8.522], [-6.014, -8.004, 8.528], [-10.052, -12.04, 8.528], [-2.003, -4.04, 8.529], [-6.024, -3.992, 8.545], [-10.044, -8.049, 8.547], [-4.025, 0.002, 9.915], [-8.026, -7.998, 9.953], [-4.01, -4.041, 9.961], [-8.03, -3.961, 9.981], [-12.025, -12.046, 10.0], [-4.018, -8.082, 9.99], [-7.928, -10.025, 11.346], [-3.914, -2.006, 11.348], [-8.097, -5.957, 11.416], [-4.103, -6.086, 11.43], [-8.289, -1.978, 11.472], [-4.278, -10.077, 11.475], [-2.044, -0.008, 12.439], [-6.106, -7.238, 12.635], [-2.086, -4.865, 12.64], [-10.077, -9.712, 12.688], [-6.061, -2.347, 12.684], [-3.332, -2.492, 13.859], [-7.359, -9.631, 13.868], [-7.304, -4.868, 13.828], [-3.271, -7.248, 13.837], [-7.247, -0.032, 13.932], [-4.658, -9.672, 14.404], [-8.668, -2.416, 14.398], [-4.686, -4.874, 14.617], [-8.691, -7.22, 14.638], [-4.649, -0.026, 14.723], [-1.943, -0.03, 15.284], [-5.997, -7.337, 15.412], [-1.999, -4.758, 15.404], [-10.044, -9.612, 15.456], [-6.02, -2.49, 15.453], [-7.276, -9.682, 16.52], [-3.269, -7.182, 16.495], [-7.288, -4.88, 16.484], [-3.264, -2.388, 16.518], [-7.278, -0.005, 16.554], [-8.552, -7.271, 17.455], [-4.536, -4.788, 17.441], [-8.577, -2.425, 17.274], [-4.512, -0.015, 17.517], [-4.556, -9.585, 17.283], [-1.821, -0.028, 18.349], [-9.903, -9.662, 18.355], [-5.858, -7.269, 18.383], [-1.851, -4.821, 18.376], [-5.892, -2.434, 18.35], [-7.191, -9.694, 19.243], [-3.136, -7.259, 19.232], [-7.155, -4.862, 19.199], [-3.189, -2.43, 19.257], [-7.16, -0.044, 19.287], [-8.544, -2.439, 20.117], [-4.459, -0.026, 20.262], [-4.526, -9.657, 20.13], [-8.493, -7.245, 20.227], [-4.495, -4.854, 20.223]]}}, {"contact_face": "(110)", "contact_strains_percent": [6.2, 0.2], "area_angstrom2": 96.7, "formula": "Al48As54Au30Mg36", "electron_barrier_eV": 1.1, "hole_barrier_eV": 0.89, "interface_energy_J_per_m2": 0.87, "rough_electron_barriers_at_the_semiconductors_upper_and_lower_faces_from_the_field_in_its_middle_eV": [1.21, 0.99], "k_mesh": [6, 2, 1], "largest_force_eV_per_angstrom": 0.052, "relaxation_settled": true, "thickest_mixed_layer_angstrom": 0.0, "contact_atoms": 66, "contact_atoms_over_3.6_angstrom_from_the_semiconductors": 48, "structure_from_the_learned_potential": {"lattice_angstrom": [[4.014, 4.014, 0.0], [-12.041, 12.041, 0.0], [-0.318, 1.525, 37.477]], "species": ["Mg", "Mg", "Mg", "Mg", "Mg", "Mg", "Au", "Au", "Au", "Au", "Au", "Au", "Au", "Au", "Mg", "Mg", "Mg", "Mg", "Mg", "Mg", "As", "As", "As", "As", "As", "As", "Al", "Al", "Al", "Al", "Al", "Al", "As", "As", "As", "As", "As", "As", "Al", "Al", "Al", "Al", "Al", "Al", "As", "As", "As", "As", "As", "As", "Al", "Al", "Al", "Al", "Al", "Al", "As", "As", "As", "As", "As", "As", "Al", "Al", "Al", "Al", "Al", "Al", "As", "As", "As", "As", "As", "As", "Al", "Al", "Al", "Al", "Al", "Al", "As", "As", "As", "As", "As", "As", "Al", "Al", "Al", "Al", "Al", "Al", "As", "As", "As", "As", "As", "As", "Al", "Al", "Al", "Al", "Al", "Al", "As", "As", "As", "As", "As", "As", "Al", "Al", "Al", "Al", "Al", "Al", "As", "As", "As", "As", "As", "As", "Mg", "Mg", "Mg", "Mg", "Au", "Au", "Mg", "Mg", "Au", "Au", "Au", "Au", "Au", "Au", "Au", "Mg", "Mg", "Au", "Mg", "Mg", "Mg", "Mg", "Au", "Au", "Au", "Au", "Au", "Au", "Mg", "Mg", "Mg", "Mg", "Mg", "Mg", "Au", "Au", "Au", "Au", "Au", "Au", "Mg", "Mg", "Mg", "Mg", "Mg", "Mg"], "cartesian_positions_angstrom": [[-10.02, 12.178, -15.449], [-3.494, 10.717, -15.485], [-3.982, 6.216, -15.43], [-0.574, 5.735, -15.286], [2.647, 4.983, -15.264], [-6.745, 11.448, -15.282], [-7.973, 14.116, -15.239], [-8.696, 9.345, -15.286], [0.583, 3.115, -15.251], [-1.999, 8.132, -15.214], [-5.548, 8.826, -15.199], [-2.468, 3.667, -15.093], [-5.785, 6.414, -13.48], [-11.72, 12.157, -13.308], [-9.798, 14.269, -13.141], [-6.124, 14.018, -13.09], [-7.312, 8.715, -12.993], [-0.176, 8.068, -12.969], [-3.818, 8.42, -12.94], [-0.712, 3.725, -12.879], [-0.004, 5.893, -11.595], [-3.965, 6.198, -11.441], [-4.051, 10.587, -11.453], [0.058, 1.711, -11.389], [-8.005, 13.214, -11.285], [-8.104, 10.632, -11.217], [1.933, 5.92, -10.06], [-6.024, 6.148, -10.049], [-1.928, 6.051, -10.055], [-5.958, 10.18, -9.909], [-10.044, 13.877, -9.86], [-6.054, 13.997, -9.78], [-2.02, 3.978, -8.656], [-1.986, 8.089, -8.64], [1.996, 3.945, -8.575], [-5.981, 8.108, -8.56], [-10.109, 11.974, -8.374], [-5.973, 12.046, -8.359], [-4.012, 4.026, -7.171], [-0.05, 3.998, -7.162], [-3.955, 8.04, -7.153], [-7.929, 8.03, -7.05], [-8.038, 12.024, -7.03], [3.922, 4.018, -7.033], [-8.019, 10.025, -5.643], [-8.045, 14.044, -5.654], [-4.005, 6.028, -5.715], [-3.992, 10.019, -5.679], [-0.017, 2.028, -5.677], [-0.004, 6.017, -5.729], [-6.021, 6.021, -4.257], [-6.021, 10.034, -4.257], [-2.007, 2.007, -4.257], [-2.007, 6.021, -4.257], [-10.034, 10.034, -4.257], [2.007, 2.007, -4.257], [-6.021, 8.028, -2.838], [-6.021, 12.041, -2.838], [-2.007, 4.014, -2.838], [-2.007, 8.028, -2.838], [-10.034, 12.041, -2.838], [2.007, 4.014, -2.838], [-4.014, 4.014, -1.419], [-4.014, 8.028, -1.419], [0.0, 0.0, -1.419], [0.0, 4.014, -1.419], [-8.028, 8.028, -1.419], [-8.028, 12.041, -1.419], [-4.014, 6.021, 0.0], [-4.014, 10.034, 0.0], [0.0, 2.007, 0.0], [0.0, 6.021, 0.0], [-8.028, 10.034, 0.0], [-8.028, 14.048, 0.0], [-2.007, 2.007, 1.419], [-2.007, 6.021, 1.419], [-10.034, 10.034, 1.419], [2.007, 2.007, 1.419], [-6.021, 6.021, 1.419], [-6.021, 10.034, 1.419], [-2.007, 4.014, 2.838], [-2.007, 8.028, 2.838], [-10.034, 12.041, 2.838], [2.007, 4.014, 2.838], [-6.021, 8.028, 2.838], [-6.021, 12.041, 2.838], [0.0, 0.0, 4.257], [0.0, 4.014, 4.257], [-8.028, 8.028, 4.257], [-8.028, 12.041, 4.257], [-4.014, 4.014, 4.257], [-4.014, 8.028, 4.257], [-0.0, 2.006, 5.664], [-0.015, 6.031, 5.667], [-8.014, 10.025, 5.692], [-8.012, 14.036, 5.668], [-4.027, 6.029, 5.691], [-4.013, 10.034, 5.69], [-2.017, 2.036, 7.07], [-10.025, 14.02, 7.068], [-6.016, 14.012, 7.103], [-2.012, 6.057, 7.102], [-6.009, 10.037, 7.129], [-2.018, 10.034, 7.128], [2.006, 4.012, 8.411], [-2.01, 4.05, 8.497], [-10.032, 12.005, 8.497], [-6.018, 8.028, 8.558], [-6.029, 12.03, 8.59], [-1.995, 8.038, 8.588], [0.038, 4.012, 9.856], [3.974, 4.02, 9.855], [-3.963, 4.054, 9.991], [-8.08, 12.001, 9.989], [-8.013, 8.097, 9.996], [-4.022, 7.958, 9.996], [-0.014, 2.009, 11.212], [-8.222, 14.078, 11.287], [0.198, 5.992, 11.29], [-4.008, 10.035, 11.393], [-8.097, 10.07, 11.558], [-3.948, 5.985, 11.558], [-1.693, 6.554, 12.891], [-6.339, 13.499, 12.893], [-10.226, 13.76, 12.996], [-1.828, 2.286, 13.025], [-5.98, 10.45, 13.151], [-2.046, 9.635, 13.17], [-4.407, 8.017, 13.219], [-7.624, 8.045, 13.225], [0.21, 4.316, 13.445], [-8.266, 15.738, 13.445], [0.019, 1.984, 15.231], [-5.534, 12.511, 15.261], [-2.476, 7.539, 15.272], [-8.706, 13.303, 15.385], [0.62, 6.787, 15.383], [-4.45, 5.464, 15.344], [-7.608, 10.608, 15.306], [-6.001, 8.019, 15.437], [-3.986, 10.026, 15.444], [1.988, 4.019, 15.5], [-1.344, 4.69, 15.548], [-10.722, 11.372, 15.548], [0.383, 4.397, 17.801], [-8.433, 15.688, 17.789], [-3.026, 5.002, 17.733], [-5.806, 10.33, 17.572], [-2.202, 9.717, 17.644], [-9.019, 11.014, 17.695], [-1.645, 2.359, 17.591], [-10.424, 13.715, 17.648], [-1.004, 7.047, 17.657], [-7.815, 8.325, 17.583], [-4.211, 7.718, 17.609], [-7.041, 13.022, 17.597], [-0.055, 2.138, 19.89], [-8.638, 13.316, 19.883], [0.727, 6.778, 19.911], [-6.039, 7.992, 19.749], [-2.582, 7.507, 19.936], [-5.431, 12.769, 19.859], [2.031, 4.074, 20.048], [-10.707, 11.382, 19.928], [-1.339, 4.8, 19.949], [-4.07, 10.035, 19.862], [-4.591, 5.458, 19.984], [-7.335, 10.663, 19.903]]}, "structure_relaxed_in_r2scan": {"lattice_angstrom": [[4.014, 4.014, 0.0], [-12.041, 12.041, 0.0], [-0.333, 1.416, 37.512]], "species": ["Mg", "Mg", "Mg", "Mg", "Mg", "Mg", "Au", "Au", "Au", "Au", "Au", "Au", "Au", "Au", "Mg", "Mg", "Mg", "Mg", "Mg", "Mg", "As", "As", "As", "As", "As", "As", "Al", "Al", "Al", "Al", "Al", "Al", "As", "As", "As", "As", "As", "As", "Al", "Al", "Al", "Al", "Al", "Al", "As", "As", "As", "As", "As", "As", "Al", "Al", "Al", "Al", "Al", "Al", "As", "As", "As", "As", "As", "As", "Al", "Al", "Al", "Al", "Al", "Al", "As", "As", "As", "As", "As", "As", "Al", "Al", "Al", "Al", "Al", "Al", "As", "As", "As", "As", "As", "As", "Al", "Al", "Al", "Al", "Al", "Al", "As", "As", "As", "As", "As", "As", "Al", "Al", "Al", "Al", "Al", "Al", "As", "As", "As", "As", "As", "As", "Al", "Al", "Al", "Al", "Al", "Al", "As", "As", "As", "As", "As", "As", "Mg", "Mg", "Mg", "Mg", "Au", "Au", "Mg", "Mg", "Au", "Au", "Au", "Au", "Au", "Au", "Au", "Mg", "Mg", "Au", "Mg", "Mg", "Mg", "Mg", "Au", "Au", "Au", "Au", "Au", "Au", "Mg", "Mg", "Mg", "Mg", "Mg", "Mg", "Au", "Au", "Au", "Au", "Au", "Au", "Mg", "Mg", "Mg", "Mg", "Mg", "Mg"], "cartesian_positions_angstrom": [[-10.014, 12.219, -15.438], [-3.522, 10.707, -15.478], [-3.988, 6.241, -15.434], [-0.571, 5.761, -15.306], [2.6, 5.012, -15.228], [-6.717, 11.461, -15.305], [-7.996, 14.193, -15.26], [-8.656, 9.362, -15.298], [0.601, 3.057, -15.309], [-2.01, 8.16, -15.217], [-5.519, 8.771, -15.208], [-2.489, 3.692, -15.128], [-5.8, 6.404, -13.462], [-11.728, 12.152, -13.26], [-9.792, 14.262, -13.113], [-6.121, 14.016, -13.128], [-7.306, 8.718, -13.006], [-0.162, 8.055, -12.967], [-3.812, 8.403, -12.932], [-0.68, 3.73, -12.938], [-0.027, 5.882, -11.563], [-3.986, 6.192, -11.417], [-4.014, 10.567, -11.427], [0.054, 1.776, -11.367], [-7.98, 13.187, -11.256], [-8.102, 10.643, -11.195], [1.921, 5.915, -10.062], [-6.017, 6.137, -10.012], [-1.938, 6.033, -10.044], [-5.943, 10.177, -9.911], [-10.037, 13.873, -9.862], [-6.048, 13.992, -9.768], [-2.024, 3.966, -8.64], [-1.992, 8.07, -8.616], [1.996, 3.939, -8.575], [-5.978, 8.114, -8.544], [-10.114, 11.972, -8.375], [-5.962, 12.039, -8.355], [-4.011, 4.016, -7.165], [-0.046, 3.99, -7.165], [-3.958, 8.04, -7.138], [-7.928, 8.034, -7.045], [-8.037, 12.023, -7.036], [3.918, 4.012, -7.038], [-8.02, 10.027, -5.64], [-8.044, 14.042, -5.654], [-4.007, 6.02, -5.709], [-3.993, 10.021, -5.672], [-0.015, 2.026, -5.676], [-0.003, 6.01, -5.723], [-6.021, 6.021, -4.257], [-6.021, 10.034, -4.257], [-2.007, 2.007, -4.257], [-2.007, 6.021, -4.257], [-10.034, 10.034, -4.257], [2.007, 2.007, -4.257], [-6.021, 8.028, -2.838], [-6.021, 12.041, -2.838], [-2.007, 4.014, -2.838], [-2.007, 8.028, -2.838], [-10.034, 12.041, -2.838], [2.007, 4.014, -2.838], [-4.014, 4.014, -1.419], [-4.014, 8.028, -1.419], [0.0, 0.0, -1.419], [0.0, 4.014, -1.419], [-8.028, 8.028, -1.419], [-8.028, 12.041, -1.419], [-4.014, 6.021, 0.0], [-4.014, 10.034, 0.0], [0.0, 2.007, 0.0], [0.0, 6.021, 0.0], [-8.028, 10.034, 0.0], [-8.028, 14.048, 0.0], [-2.007, 2.007, 1.419], [-2.007, 6.021, 1.419], [-10.034, 10.034, 1.419], [2.007, 2.007, 1.419], [-6.021, 6.021, 1.419], [-6.021, 10.034, 1.419], [-2.007, 4.014, 2.838], [-2.007, 8.028, 2.838], [-10.034, 12.041, 2.838], [2.007, 4.014, 2.838], [-6.021, 8.028, 2.838], [-6.021, 12.041, 2.838], [0.0, 0.0, 4.257], [0.0, 4.014, 4.257], [-8.028, 8.028, 4.257], [-8.028, 12.041, 4.257], [-4.014, 4.014, 4.257], [-4.014, 8.028, 4.257], [-0.001, 2.008, 5.663], [-0.012, 6.031, 5.667], [-8.022, 10.028, 5.688], [-8.016, 14.04, 5.668], [-4.021, 6.029, 5.687], [-4.015, 10.036, 5.687], [-2.014, 2.04, 7.074], [-10.028, 14.025, 7.073], [-6.022, 14.023, 7.108], [-2.007, 6.056, 7.106], [-6.016, 10.044, 7.123], [-2.014, 10.036, 7.122], [2.004, 4.018, 8.418], [-2.011, 4.052, 8.504], [-10.033, 12.016, 8.506], [-6.02, 8.034, 8.54], [-6.044, 12.039, 8.579], [-1.989, 8.044, 8.577], [0.038, 4.031, 9.867], [3.971, 4.022, 9.865], [-3.971, 4.066, 9.993], [-8.076, 12.003, 9.998], [-8.018, 8.103, 9.968], [-4.024, 7.969, 9.973], [-0.008, 2.018, 11.211], [-8.202, 14.091, 11.308], [0.185, 6.006, 11.298], [-4.0, 10.048, 11.354], [-8.106, 10.056, 11.516], [-3.927, 6.014, 11.521], [-1.709, 6.559, 12.892], [-6.303, 13.493, 12.87], [-10.228, 13.771, 12.997], [-1.826, 2.295, 13.016], [-5.959, 10.432, 13.15], [-2.045, 9.655, 13.159], [-4.402, 8.027, 13.181], [-7.616, 8.047, 13.182], [0.201, 4.297, 13.419], [-8.29, 15.807, 13.393], [0.015, 1.972, 15.278], [-5.53, 12.519, 15.252], [-2.497, 7.573, 15.265], [-8.707, 13.29, 15.423], [0.598, 6.8, 15.4], [-4.444, 5.49, 15.303], [-7.617, 10.611, 15.264], [-6.005, 8.076, 15.412], [-3.974, 10.044, 15.399], [1.981, 4.011, 15.492], [-1.337, 4.662, 15.542], [-10.732, 11.373, 15.512], [0.368, 4.358, 17.786], [-8.411, 15.655, 17.74], [-3.069, 4.997, 17.718], [-5.802, 10.358, 17.521], [-2.208, 9.7, 17.586], [-9.003, 11.012, 17.683], [-1.639, 2.322, 17.618], [-10.457, 13.718, 17.686], [-1.035, 7.032, 17.658], [-7.792, 8.315, 17.575], [-4.24, 7.722, 17.607], [-7.026, 13.014, 17.618], [-0.096, 2.191, 20.004], [-8.649, 13.368, 19.938], [0.707, 6.706, 19.934], [-6.089, 7.975, 19.809], [-2.602, 7.34, 19.971], [-5.378, 12.815, 19.851], [2.057, 4.045, 20.015], [-10.69, 11.38, 19.938], [-1.369, 4.749, 19.94], [-4.064, 9.971, 19.869], [-4.661, 5.391, 19.976], [-7.281, 10.668, 19.906]]}}, {"contact_face": "(110)", "contact_strains_percent": [6.2, 0.2], "area_angstrom2": 96.7, "formula": "Al48As54Au31Mg37", "electron_barrier_eV": 0.99, "hole_barrier_eV": 1.0, "interface_energy_J_per_m2": 0.91, "k_mesh": [4, 2, 1], "largest_force_eV_per_angstrom": 0.059, "relaxation_settled": true, "thickest_mixed_layer_angstrom": 0.0, "contact_atoms": 68, "contact_atoms_over_3.6_angstrom_from_the_semiconductors": 47, "structure_from_the_learned_potential": {"lattice_angstrom": [[8.028, 0.0, 0.0], [0.0, 12.041, 0.0], [0.344, -2.614, 37.607]], "species": ["Mg", "Mg", "Mg", "Mg", "Mg", "Au", "Au", "Au", "Mg", "Au", "Au", "Au", "Mg", "Au", "Au", "Au", "Au", "Mg", "Mg", "Mg", "Mg", "Mg", "Mg", "As", "As", "As", "As", "As", "As", "Al", "Al", "Al", "Al", "Al", "Al", "As", "As", "As", "As", "As", "As", "Al", "Al", "Al", "Al", "Al", "Al", "As", "As", "As", "As", "As", "As", "Al", "Al", "Al", "Al", "Al", "Al", "As", "As", "As", "As", "As", "As", "Al", "Al", "Al", "Al", "Al", "Al", "As", "As", "As", "As", "As", "As", "Al", "Al", "Al", "Al", "Al", "Al", "As", "As", "As", "As", "As", "As", "Al", "Al", "Al", "Al", "Al", "Al", "As", "As", "As", "As", "As", "As", "Al", "Al", "Al", "Al", "Al", "Al", "As", "As", "As", "As", "As", "As", "Al", "Al", "Al", "Al", "Al", "Al", "As", "As", "As", "As", "As", "As", "Mg", "Mg", "Mg", "Mg", "Mg", "Mg", "Au", "Au", "Au", "Au", "Au", "Au", "Mg", "Au", "Au", "Au", "Mg", "Mg", "Mg", "Mg", "Mg", "Au", "Au", "Au", "Au", "Au", "Au", "Mg", "Mg", "Mg", "Mg", "Mg", "Mg", "Au", "Au", "Au", "Au", "Au", "Au", "Mg", "Mg", "Mg", "Mg", "Mg", "Mg"], "cartesian_positions_angstrom": [[5.081, 9.748, -15.787], [5.136, 4.042, -15.68], [7.863, 7.773, -15.75], [8.004, 1.749, -15.866], [2.557, 11.642, -15.635], [5.282, 6.927, -15.532], [-0.019, 10.816, -15.624], [7.924, 4.887, -15.568], [2.576, 5.986, -15.327], [5.589, 0.434, -15.516], [2.334, 3.173, -15.481], [2.261, 8.772, -15.063], [3.944, 1.719, -13.879], [6.597, 9.082, -13.719], [6.546, 2.803, -13.811], [4.121, 11.053, -13.523], [3.734, 4.323, -13.253], [6.305, 5.666, -13.288], [4.114, 8.092, -13.15], [6.974, 11.946, -13.122], [0.992, 3.924, -13.012], [0.922, 8.056, -12.761], [2.09, 12.018, -11.913], [8.04, 1.892, -11.561], [4.124, 6.094, -11.456], [0.161, 5.942, -11.451], [0.02, 10.119, -11.43], [3.924, 9.945, -11.255], [3.846, 2.141, -11.356], [5.99, 1.998, -10.073], [6.138, 6.009, -10.002], [2.122, 5.99, -9.991], [6.033, 10.049, -9.951], [1.903, 2.11, -9.883], [1.926, 9.959, -9.813], [6.05, 3.992, -8.59], [6.057, 8.013, -8.557], [6.006, 0.03, -8.56], [1.962, 0.023, -8.513], [2.014, 7.947, -8.477], [2.0, 4.068, -8.47], [4.059, 4.003, -7.119], [4.011, 0.009, -7.119], [4.058, 8.016, -7.101], [8.0, 4.024, -7.091], [8.019, 8.011, -7.078], [7.986, 0.016, -7.092], [4.016, 2.007, -5.686], [4.024, 6.008, -5.688], [4.017, 10.035, -5.698], [8.025, 2.016, -5.675], [8.018, 6.015, -5.665], [8.025, 10.038, -5.688], [6.021, 10.034, -4.257], [6.021, 2.007, -4.257], [6.021, 6.021, -4.257], [2.007, 10.034, -4.257], [2.007, 2.007, -4.257], [2.007, 6.021, -4.257], [6.021, 0.0, -2.838], [6.021, 4.014, -2.838], [6.021, 8.028, -2.838], [2.007, 12.041, -2.838], [2.007, 4.014, -2.838], [2.007, 8.028, -2.838], [0.0, 8.028, -1.419], [0.0, 0.0, -1.419], [0.0, 4.014, -1.419], [4.014, 8.028, -1.419], [4.014, 0.0, -1.419], [4.014, 4.014, -1.419], [0.0, 10.034, 0.0], [0.0, 2.007, 0.0], [0.0, 6.021, 0.0], [4.014, 10.034, 0.0], [4.014, 2.007, 0.0], [4.014, 6.021, 0.0], [2.007, 6.021, 1.419], [2.007, 10.034, 1.419], [2.007, 2.007, 1.419], [6.021, 6.021, 1.419], [6.021, 10.034, 1.419], [6.021, 2.007, 1.419], [2.007, 8.028, 2.838], [2.007, 0.0, 2.838], [2.007, 4.014, 2.838], [6.021, 8.028, 2.838], [6.021, 0.0, 2.838], [6.021, 4.014, 2.838], [4.014, 4.014, 4.257], [4.014, 8.028, 4.257], [4.014, 0.0, 4.257], [8.028, 4.014, 4.257], [8.028, 8.028, 4.257], [8.028, 0.0, 4.257], [4.013, 6.014, 5.676], [4.004, 10.037, 5.697], [4.006, 2.006, 5.692], [8.042, 6.024, 5.662], [8.031, 10.035, 5.686], [8.024, 2.007, 5.68], [6.036, 6.011, 7.058], [2.006, 6.03, 7.089], [1.995, 10.044, 7.127], [6.023, 10.047, 7.102], [6.02, 1.995, 7.1], [1.994, 2.002, 7.11], [6.056, 8.003, 8.476], [2.04, 8.015, 8.545], [6.062, 4.021, 8.498], [1.984, 4.029, 8.526], [1.94, 12.055, 8.566], [5.989, 0.004, 8.546], [4.088, 8.046, 9.934], [4.029, 4.121, 9.86], [0.007, 7.895, 9.92], [3.962, 0.048, 9.957], [0.006, 4.011, 9.988], [7.962, 12.02, 10.011], [4.036, 2.144, 11.305], [4.025, 10.064, 11.38], [7.935, 9.873, 11.401], [4.157, 6.045, 11.439], [0.022, 5.99, 11.537], [7.909, 2.029, 11.597], [6.066, 7.526, 12.715], [6.048, 4.304, 12.406], [2.058, 2.963, 12.812], [2.113, 9.017, 12.776], [5.724, 1.186, 13.044], [0.405, 11.718, 13.122], [2.163, 5.921, 13.019], [5.888, 10.363, 13.145], [2.991, 0.306, 13.331], [4.293, 8.219, 14.897], [6.844, 5.97, 14.98], [4.196, 2.57, 14.981], [4.13, 5.341, 14.946], [1.586, 10.194, 15.235], [1.504, 4.17, 15.202], [6.948, 0.107, 15.312], [1.487, 7.183, 15.27], [4.291, 11.05, 15.264], [6.97, 9.206, 15.384], [6.9, 3.153, 15.254], [1.671, 1.132, 15.507], [5.434, 4.252, 17.466], [5.54, 10.366, 17.637], [2.922, 6.097, 17.449], [8.125, 2.177, 17.492], [2.946, -0.164, 17.633], [8.246, 7.956, 17.562], [2.826, 3.21, 17.431], [2.95, 9.027, 17.32], [8.212, 5.1, 17.475], [5.383, 1.266, 17.328], [8.247, 11.148, 17.587], [5.552, 7.148, 17.236], [4.084, 2.08, 19.65], [4.244, 8.166, 19.575], [1.591, 3.975, 19.804], [6.736, 0.37, 19.644], [1.703, 9.916, 19.625], [6.783, 6.201, 19.59], [1.476, 1.116, 19.689], [1.614, 7.008, 19.806], [6.796, 3.23, 19.719], [4.22, 11.177, 20.086], [6.949, 9.127, 19.682], [4.142, 5.124, 19.822]]}, "structure_relaxed_in_r2scan": {"lattice_angstrom": [[8.028, 0.0, 0.0], [0.0, 12.041, 0.0], [0.301, -2.67, 37.631]], "species": ["Mg", "Mg", "Mg", "Mg", "Mg", "Au", "Au", "Au", "Mg", "Au", "Au", "Au", "Mg", "Au", "Au", "Au", "Au", "Mg", "Mg", "Mg", "Mg", "Mg", "Mg", "As", "As", "As", "As", "As", "As", "Al", "Al", "Al", "Al", "Al", "Al", "As", "As", "As", "As", "As", "As", "Al", "Al", "Al", "Al", "Al", "Al", "As", "As", "As", "As", "As", "As", "Al", "Al", "Al", "Al", "Al", "Al", "As", "As", "As", "As", "As", "As", "Al", "Al", "Al", "Al", "Al", "Al", "As", "As", "As", "As", "As", "As", "Al", "Al", "Al", "Al", "Al", "Al", "As", "As", "As", "As", "As", "As", "Al", "Al", "Al", "Al", "Al", "Al", "As", "As", "As", "As", "As", "As", "Al", "Al", "Al", "Al", "Al", "Al", "As", "As", "As", "As", "As", "As", "Al", "Al", "Al", "Al", "Al", "Al", "As", "As", "As", "As", "As", "As", "Mg", "Mg", "Mg", "Mg", "Mg", "Mg", "Au", "Au", "Au", "Au", "Au", "Au", "Mg", "Au", "Au", "Au", "Mg", "Mg", "Mg", "Mg", "Mg", "Au", "Au", "Au", "Au", "Au", "Au", "Mg", "Mg", "Mg", "Mg", "Mg", "Mg", "Au", "Au", "Au", "Au", "Au", "Au", "Mg", "Mg", "Mg", "Mg", "Mg", "Mg"], "cartesian_positions_angstrom": [[5.098, 9.762, -15.796], [5.153, 4.047, -15.669], [7.882, 7.773, -15.737], [8.03, 1.746, -15.844], [2.556, 11.613, -15.604], [5.284, 6.982, -15.564], [-0.036, 10.816, -15.615], [7.956, 4.844, -15.552], [2.616, 5.992, -15.294], [5.589, 0.453, -15.53], [2.36, 3.196, -15.476], [2.297, 8.749, -15.07], [3.962, 1.7, -13.872], [6.599, 9.074, -13.708], [6.574, 2.825, -13.8], [4.178, 11.043, -13.52], [3.748, 4.281, -13.216], [6.312, 5.732, -13.308], [4.119, 8.127, -13.116], [6.978, 11.941, -13.131], [1.002, 3.922, -12.978], [0.938, 8.047, -12.756], [2.102, 12.0, -11.925], [7.998, 1.893, -11.546], [4.124, 6.11, -11.473], [0.154, 5.94, -11.437], [-0.006, 10.112, -11.435], [3.91, 9.946, -11.226], [3.819, 2.103, -11.342], [5.966, 1.988, -10.066], [6.133, 5.999, -10.007], [2.118, 5.992, -9.996], [6.023, 10.052, -9.95], [1.88, 2.113, -9.89], [1.904, 9.961, -9.82], [6.038, 3.988, -8.588], [6.052, 8.009, -8.562], [5.994, 0.027, -8.551], [1.938, 0.027, -8.514], [2.014, 7.949, -8.482], [1.997, 4.069, -8.472], [4.05, 4.003, -7.119], [3.992, 0.007, -7.126], [4.055, 8.018, -7.109], [7.995, 4.025, -7.096], [8.016, 8.006, -7.088], [7.973, 0.014, -7.09], [4.015, 2.003, -5.686], [4.023, 6.01, -5.686], [4.015, 10.036, -5.695], [8.023, 2.018, -5.673], [8.017, 6.016, -5.662], [8.023, 10.033, -5.685], [6.021, 10.034, -4.257], [6.021, 2.007, -4.257], [6.021, 6.021, -4.257], [2.007, 10.034, -4.257], [2.007, 2.007, -4.257], [2.007, 6.021, -4.257], [6.021, 0.0, -2.838], [6.021, 4.014, -2.838], [6.021, 8.028, -2.838], [2.007, 12.041, -2.838], [2.007, 4.014, -2.838], [2.007, 8.028, -2.838], [0.0, 8.028, -1.419], [0.0, 0.0, -1.419], [0.0, 4.014, -1.419], [4.014, 8.028, -1.419], [4.014, 0.0, -1.419], [4.014, 4.014, -1.419], [0.0, 10.034, 0.0], [0.0, 2.007, 0.0], [0.0, 6.021, 0.0], [4.014, 10.034, 0.0], [4.014, 2.007, 0.0], [4.014, 6.021, 0.0], [2.007, 6.021, 1.419], [2.007, 10.034, 1.419], [2.007, 2.007, 1.419], [6.021, 6.021, 1.419], [6.021, 10.034, 1.419], [6.021, 2.007, 1.419], [2.007, 8.028, 2.838], [2.007, 0.0, 2.838], [2.007, 4.014, 2.838], [6.021, 8.028, 2.838], [6.021, 0.0, 2.838], [6.021, 4.014, 2.838], [4.014, 4.014, 4.257], [4.014, 8.028, 4.257], [4.014, 0.0, 4.257], [8.028, 4.014, 4.257], [8.028, 8.028, 4.257], [8.028, 0.0, 4.257], [4.015, 6.017, 5.673], [4.008, 10.037, 5.694], [4.01, 2.006, 5.688], [8.042, 6.026, 5.661], [8.031, 10.036, 5.683], [8.024, 2.009, 5.677], [6.037, 6.024, 7.07], [2.008, 6.036, 7.094], [1.997, 10.043, 7.13], [6.027, 10.046, 7.109], [6.024, 1.996, 7.108], [1.996, 2.003, 7.109], [6.048, 8.014, 8.494], [2.036, 8.018, 8.544], [6.064, 4.03, 8.493], [1.991, 4.032, 8.517], [1.948, 12.058, 8.552], [5.998, 0.003, 8.547], [4.07, 8.065, 9.949], [4.03, 4.127, 9.86], [0.01, 7.902, 9.932], [3.969, 0.056, 9.948], [0.016, 4.019, 9.978], [7.976, 12.022, 10.009], [4.046, 2.141, 11.293], [3.959, 10.094, 11.378], [7.975, 9.886, 11.392], [4.167, 6.05, 11.433], [0.023, 5.992, 11.522], [7.91, 2.034, 11.552], [6.072, 7.501, 12.718], [6.042, 4.293, 12.364], [2.043, 2.973, 12.789], [2.106, 8.986, 12.778], [5.75, 1.198, 13.027], [0.413, 11.701, 13.14], [2.177, 5.858, 13.035], [5.88, 10.338, 13.102], [2.969, 0.373, 13.252], [4.253, 8.259, 14.912], [6.821, 6.085, 15.054], [4.24, 2.551, 15.029], [4.141, 5.346, 14.919], [1.578, 10.112, 15.261], [1.542, 4.131, 15.217], [6.943, 0.082, 15.319], [1.492, 7.158, 15.261], [4.272, 11.073, 15.186], [6.952, 9.179, 15.35], [6.924, 3.195, 15.219], [1.697, 1.116, 15.495], [5.467, 4.273, 17.431], [5.528, 10.394, 17.604], [2.923, 6.065, 17.435], [8.146, 2.216, 17.46], [2.976, -0.186, 17.616], [8.261, 7.979, 17.565], [2.848, 3.191, 17.471], [2.958, 9.006, 17.343], [8.227, 5.105, 17.481], [5.396, 1.288, 17.344], [8.252, 11.123, 17.574], [5.548, 7.166, 17.294], [4.046, 2.078, 19.729], [4.222, 8.17, 19.627], [1.588, 3.955, 19.854], [6.721, 0.334, 19.661], [1.676, 9.884, 19.654], [6.828, 6.17, 19.61], [1.462, 1.087, 19.681], [1.609, 6.977, 19.826], [6.794, 3.207, 19.732], [4.209, 11.125, 20.125], [6.916, 9.133, 19.685], [4.142, 5.108, 19.823]]}}], "notes_on_the_results": {"notes": ["in cells 1, 2, 3 and 4 the two interfaces together are rich in the semiconductor's anions, as the search could choose among a face's endings and add atoms; a real contact with fewer to draw on could have another barrier", "the search could add or remove atoms at the chemical potentials given, as if from a reservoir, and the interface energy includes what that gained; had the two crystals been their only source, with pure elements left over, the same cells would give 1.46 J/m², or less if those elements reacted in turn"]}, "run_times": ["structure search with the learned potential PET-MAD, 4 runs (155 to 170 atoms): 605 to 707 s each on 16 vCPUs (AMD EPYC).", "r²SCAN relaxation in our DFT code, 4 runs (155 to 170 atoms): 165 to 291 s each on 16 vCPUs (AMD EPYC, Intel Xeon).", "r²SCAN single point in our DFT code (155 atoms): 1,476 s on 16 vCPUs (Intel Xeon).", "r²SCAN single point in our DFT code, 3 runs (167 to 170 atoms): 181 to 272 s each on 16 vCPUs (AMD EPYC, Intel Xeon)."]}